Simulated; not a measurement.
{"formula": "NaBe2(BO3)F2", "space_group": "C2", "property": "Bader charges", "method": {"name": "r²SCAN, with Bader's analysis of the density", "program": "our DFT code", "known_error": "In our tests on over 100 crystals, our DFT code's and VASP's mean charges of an element differed by 0.01 e in the median, and by about 0.3 e at most, in perchlorates, where our DFT code's match a calculation with all the electrons."}, "notes": ["A Bader charge is not an oxidation state: in a salt it's usually smaller, and in an alloy it also counts how the atoms share the space.", "Our own script averages the atoms' charges, and gives any maximum of the density on a bond between two like atoms of a non-metal or metalloid to those atoms.", "The remaining notes are on the crystal's structure and ground state.", "The gap in r²SCAN is typically 20 to 30% too narrow, by our tests."], "values": {"mean_charges_e": {"Na": 0.92, "Be": 1.77, "B": 2.43, "O": -1.69, "F": -0.9}, "mean_basin_volumes_Å3": {"Na": 9.2, "Be": 1.3, "B": 1.6, "O": 15.1, "F": 17.2}}, "structure": {"cell": {"a": 12.523, "b": 8.674, "c": 7.582, "beta": 113.76}, "sites": [["Na", "2a", 0, 0, 0], ["Na", "2a", 0, 0.3972, 0], ["Na", "2b", 0, 0.263, 0.5], ["Na", "2b", 0, 0.8555, 0.5], ["Be", "4c", 0.1805, 0.4866, 0.7985], ["Be", "4c", 0.188, 0.7652, 0.3004], ["Be", "4c", 0.2163, 0.0172, 0.8048], ["Be", "4c", 0.2237, 0.2348, 0.3047], ["B", "4c", 0.2104, 0.7539, 0.9749], ["B", "4c", 0.2258, 0.4958, 0.4844], ["O", "4c", 0.1993, 0.6751, 0.8118], ["O", "4c", 0.2048, 0.6739, 0.1268], ["O", "4c", 0.2205, 0.4139, 0.6354], ["O", "4c", 0.2244, 0.6529, 0.4859], ["O", "4c", 0.2328, 0.9099, 0.991], ["O", "4c", 0.2381, 0.4198, 0.3351], ["F", "4c", 0.0543, 0.4416, 0.7532], ["F", "4c", 0.0642, 0.8259, 0.247], ["F", "4c", 0.0888, 0.0594, 0.6938], ["F", "4c", 0.0963, 0.196, 0.1872]], "relaxed_in": "r²SCAN", "starting_structure": "a measured one from the Crystallography Open Database"}, "ground_state": {"method": "r²SCAN", "program": "our DFT code", "energy_above_hull_meV_per_atom": 6, "magnetic_order": "none"}, "run_times": {"this_property": ["Our DFT code, r²SCAN single point with Bader charges (36 atoms, 120 k-points): 24 s on 16 vCPUs (AMD EPYC)."]}}